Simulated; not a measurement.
{"formula": "CoF2", "space_group": "P4_2/mnm", "property": "relaxed structure and ground state", "method": {"name": "AM05", "program": "VASP 6.6.1", "in_general": "The crystal is relaxed with density functional theory in VASP, a plane-wave PAW code, using AM05, a GGA functional, with spin. DFT starts from a learned potential's guess (PET-MAD or PET-OMat) where that lies near the starting structure, and from the starting structure too where the guess goes far. A few collinear magnetic orders are tried wherever a moment survives, and the relaxation keeps the starting symmetry unless such an order lowers it. All this is at 0 K, for perfectly ordered crystals, without zero-point energy, spin–orbit coupling, a Hubbard U or long-range dispersion forces. VASP gives the energies, forces and stresses, and our own optimiser moves the atoms and the cell, with the stress corrected for the finite cutoff.", "caveats": ["The ground state's runs didn't search the filling of the open d or f shell, so a state of lower energy, perhaps with a gap, may have been missed."]}, "caution": "Some of these results are doubtful; see the notes after them.", "values": {"volume_Å3_per_atom": 11.39, "density_g_per_cm3": 4.71, "band_gap_eV": 0.0, "magnetic_order": "ferromagnetic", "net_spin_moment_μB_per_formula_unit": 3.0, "largest_atomic_spin_moment_μB": 2.54}, "structure": {"cell": {"a": 4.668, "c": 3.135}, "sites": [["Co", "2a", 0, 0, 0], ["F", "4f", 0.3019, 0.3019, 0]], "relaxed_in": "AM05", "starting_structure": "a measured one from the Crystallography Open Database", "before_relaxation": {"space_group": "P4_2/mnm", "cell": {"a": 4.696, "c": 3.179}, "sites": [["Co", "2a", 0, 0, 0], ["F", "4f", 0.3034, 0.3034, 0]]}}, "measured": ["Measured at 293 K: a = 4.696 Å and c = 3.179 Å (O'Toole and Streltsov, Acta Crystallographica B, 2001; COD 2103614). The relaxed volume is 2.6% smaller. In the measured cell, the relaxed fractional coordinates put every atom within 0.01 Å of its measured place."], "notes_on_the_results": {"notes": ["Relaxed CoF₂: space group P4_2/mnm, 6 atoms in the primitive cell, 11.39 Å³ per atom, 4.71 g/cm³", "Neighbours: Co has 6 F (2 at 1.99 and 4 at 2.04 Å) [CoF₆ octahedron, angles 80 to 100°]. F has 3 Co (1 at 1.99 and 2 at 2.04 Å). The shortest Co–Co distance is 3.14 Å.", "Elemental F couldn't be calculated in AM05, so there is no formation energy.", "Magnetism: undecided, since the lowest states are too close to rank with confidence. One has opposed spins and no net moment, and the results here are for another, which is ferromagnetic, with a net moment of 3.00 μB per formula unit (μ₀M = 1.023 T). The moments within atomic spheres, whose radii are about 0.4 of each atom's shortest bond and so grow with it, are Co 2.54, F 0.15 μB.", "This is the lowest state found from 11 collinear starts. On the structure relaxed from parallel spins, rougher runs with fewer k-points give the states these energies in meV per Co, by the share of Co–Co pairs that are opposed: parallel, 0; none at 3.14 Å, half at 3.65 Å and half at 4.67 Å, +4.6; half at 3.14 Å, 1/4 at 3.65 Å and none at 4.67 Å, +7.5; all at 3.14 Å, half at 3.65 Å and all at 4.67 Å, +10.9. With each relaxed and with the full k-points, the best other state lies 2.2 meV per Co higher. The list leaves out further states, from +11.0 up.", "Band gap (AM05): none, so it is a metal. The density of states at the Fermi level, averaged over about 0.1 eV, is 1.33 per eV per atom. Its spin polarisation is 100%, in favour of the minority spin. It is a half-metal: the majority spin has a gap of 2.55 eV, with the Fermi level 0.46 eV above the gap's lower edge."]}, "run_times": {"this_calculation": ["VASP, AM05 single point, 15 runs: from 12 s (6 atoms, 72 k-points, spin-polarised, light settings) to 3.9 min (12 atoms, 360 k-points, spin-polarised) on 16 vCPUs, summing to 17 min.", "VASP, AM05 single point, 3 runs (24 atoms, 64 k-points, spin-polarised, light settings): 2.1 to 7.5 min each on 32 vCPUs, summing to 12 min.", "The learned potential PET-OMat, finite-difference Hessian to precondition DFT's relaxation, 3 runs: from 13 s to 14 s (both of those: 12 atoms) on 4 vCPUs (AMD EPYC), summing to 41 s.", "VASP, AM05 relaxation, 3 runs (spin-polarised): from 91 s (6 atoms, 300 k-points, 3 steps) to 12 min (12 atoms, 160 k-points, 5 steps) on 16 vCPUs, summing to 19 min.", "VASP, AM05 single point with band energies (6 atoms, 720 k-points, bands at 168 k-points, spin-polarised): 2.5 min on 16 vCPUs (AMD EPYC).", "Together these used 17 vCPU-hours."]}}